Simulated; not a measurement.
{"subject": "Segregation of H to the coincidence interface of Cu(111) with Ta-terminated trigonal Ta2N(0001)", "series": ["Guests at the coincidence interface of Cu(111) with Ta-terminated trigonal Ta2N(0001), in which the guest changes", "H at the interfaces of Cu (fcc), in which the other material or the faces that meet changes"], "method": "Plane-wave PAW r²SCAN, at a cutoff of 510 eV, with no spin–orbit coupling, zero-point energy or entropy. The periodic cell has 145 sites and one guest for every 0.72 nm² of the interface, 9.1 Å from its images. Its size is fixed, and its second interface, whose atoms are held, is 14.7 Å away across the Cu. The learned potential PET-MAD proposed forms at the interface from 68 starts. r²SCAN relaxed 7 of those forms, mostly the likeliest to be lowest. The perfect crystal, in a cell of 108 sites, was searched likewise. The starts had the guest both on sites and in holes, and an atom that it replaces goes to the perfect crystal. A guest beside a vacancy wasn't tried, and a large one may lie lower there. Nor was it tried on the sites of the Ta2N or inside that, where it may lie lower. Relaxations ran to 0.015 eV/Å, looser than the program's default, on 6 k-points with a Gaussian smearing of 0.25 eV. Each energy is a single point on 34 k-points, at a smearing of 0.15 eV, with a search for lower electronic states, extrapolated to no smearing. In those the program solves a few k-points and interpolates to the rest, which isn't its default, and the search's trials take a coarser mesh. The other cells' meshes are about as dense. The other methods are such single points on r²SCAN's lowest structures, scaled to their own volume of Cu: PBEsol (480 eV, lengths × 0.9964) and RPBE (480 eV, lengths × 1.0269). Neighbours are an element's atoms up to 1.25 times as far as its nearest. A segregation energy is a form's energy less that of the guest's lowest form in the perfect crystal, so a negative one means that the interface binds it. Whether the guest would dissolve or precipitate isn't tested.", "known_errors": "In our tests on 6 cases at interfaces, twice the area moved the lowest segregation energy by 0.04 eV on average (8% of the mean size, and at most 0.11 eV), and the change in the work of separation by 0.07 eV on average (8% of the mean size, and at most 0.18 eV). Harder searches on other potentials found a form over 0.05 eV lower, in the bulk or at the interface, in none of 20 random cases, and on the faces in 4 of 20. None of those tests had a compound wire or SiO2. ", "lab_check": "Too few measurements could be compared to pass or fail our segregation energies at interfaces. Against the only one, a loosely measured enthalpy at Al's interface with Al₂O₃, r²SCAN bound the guest too weakly, by 57% of the measured size.", "clean_interface": {"method": "r²SCAN", "surface_cells_of_wire_and_partner": [13, 9], "angle_between_their_shortest_lattice_vectors_deg": 13.9, "wire_strain_percent": 0, "partner_principal_strains_percent": [-1.2, -1.2], "wire_thickness_A": 14.7, "partner_thickness_A": 9.8, "wire_atoms_in_a_full_layer": 13, "wire_atoms_added_at_the_interface": 0, "wires_outer_layers": [{"atoms": 13, "spacing_from_the_partners_first_layer_A": 2.23}], "pairs_across_the_interface": {"Cu-N": {"shortest_A": 3.5}, "Cu-Ta": {"shortest_A": 2.48, "within_3.62_A": {"pairs_per_nm2": 51.4, "mean_A": 2.85}}}, "work_of_separation_J_m2": 3.96, "work_of_parting_one_layer_within_the_wire_J_m2": 2.92, "found_by": "learned potentials' searches over translations and the number of the wire's atoms, with the lowest forms relaxed in r²SCAN. The orientation and termination were chosen, and the interface was kept sharp."}, "in_the_perfect_crystal": [{"form": "interstitial", "r²SCAN": {"nearest_site_of_the_clean_cell_A": 1.79, "guest_to_neighbours_A": {"Cu": [1.83, 1.83, 1.83, 1.83, 1.83, 1.83]}, "guest_Voronoi_volume_A3": 6.1, "largest_move_of_the_host_A": 0.04, "guest_Bader_charge_e": -0.28}}, {"form": "interstitial", "r²SCAN": {"nearest_site_of_the_clean_cell_A": 1.55, "guest_to_neighbours_A": {"Cu": [1.64, 1.64, 1.64, 1.64]}, "guest_Voronoi_volume_A3": 7.0, "largest_move_of_the_host_A": 0.09, "guest_Bader_charge_e": -0.3, "above_the_lowest_eV": 0.21}}], "at_the_interface": [{"form": "interstitial, 0.4 Å from the plane, towards the Ta2N", "such_places_per_nm2": 4.17, "r²SCAN": {"nearest_site_of_the_clean_cell_A": 1.66, "guest_to_neighbours_A": {"Cu": [1.86], "Ta": [1.94, 1.96, 1.98]}, "guest_Voronoi_volume_A3": 9.1, "largest_move_of_the_host_A": 0.23, "guest_Bader_charge_e": -0.62, "segregation_energy_eV": -0.5}}, {"form": "interstitial, 0.3 Å from the plane, towards the Ta2N", "such_places_per_nm2": 4.17, "r²SCAN": {"nearest_site_of_the_clean_cell_A": 1.79, "guest_to_neighbours_A": {"Cu": [1.9, 1.99, 2.28], "Ta": [1.96, 1.98, 1.98]}, "guest_Voronoi_volume_A3": 8.3, "largest_move_of_the_host_A": 0.13, "guest_Bader_charge_e": -0.6, "segregation_energy_eV": -0.43}}, {"form": "interstitial, 0.4 Å from the plane, towards the Ta2N", "such_places_per_nm2": 4.17, "r²SCAN": {"nearest_site_of_the_clean_cell_A": 1.53, "guest_to_neighbours_A": {"Cu": [1.72], "Ta": [1.91, 1.93, 1.94]}, "guest_Voronoi_volume_A3": 8.9, "largest_move_of_the_host_A": 0.19, "guest_Bader_charge_e": -0.64, "segregation_energy_eV": -0.38}}, {"form": "interstitial, on the plane", "such_places_per_nm2": 4.17, "r²SCAN": {"nearest_site_of_the_clean_cell_A": 1.64, "guest_to_neighbours_A": {"Cu": [1.78, 1.86, 2.17], "Ta": [2.05, 2.06, 2.1], "N": [2.43]}, "guest_Voronoi_volume_A3": 7.9, "largest_move_of_the_host_A": 0.15, "guest_Bader_charge_e": -0.49, "segregation_energy_eV": -0.25}}, {"form": "interstitial, on the plane", "such_places_per_nm2": 4.17, "r²SCAN": {"nearest_site_of_the_clean_cell_A": 1.4, "guest_to_neighbours_A": {"Cu": [1.71], "Ta": [2.0, 2.01, 2.03], "N": [2.35]}, "guest_Voronoi_volume_A3": 8.6, "largest_move_of_the_host_A": 0.34, "guest_Bader_charge_e": -0.52, "segregation_energy_eV": -0.24}}, {"form": "interstitial, 0.2 Å from the plane, towards the Ta2N", "such_places_per_nm2": 4.17, "r²SCAN": {"nearest_site_of_the_clean_cell_A": 1.33, "guest_to_neighbours_A": {"Cu": [1.61], "Ta": [1.94, 1.96, 1.99]}, "guest_Voronoi_volume_A3": 8.5, "largest_move_of_the_host_A": 0.28, "guest_Bader_charge_e": -0.54, "segregation_energy_eV": -0.13}}], "lowest_form": {"segregation_energy_eV": {"r²SCAN": -0.5, "PBEsol": -0.44, "RPBE": -0.5}, "agreement": "The methods agree on the sign. In r²SCAN, PBEsol and RPBE the interface binds the guest. They span 0.06 eV, or 12% of the largest."}, "cohesion": {"method": "The cell is parted between its two materials by 13 Å of vacuum, with a dipole correction, and relaxed. The change in the work of separation is the guest's energy on the faces less that in its lowest form at the interface (Rice and Wang's measure), so a positive one strengthens it and a negative one embrittles it. This is ideal brittle parting, with no plasticity, and it matters only as far as the guest gathers there. r²SCAN relaxed 4 of the potential's forms on the faces. The two materials stay joined at the cell's second interface.", "lab_check": "This sort missed its lab check, of the sign of a guest's effect on adhesion. With the guest in the lowest form that counted on either face, r²SCAN (in some cases r²SCAN+rVV10) had the right sign in 12 of 13 cases where it lowers a measured adhesion, and in 6 of 11 where it raises one (3 of 11 before we found values on oxides' faces unsound, and stopped counting them). With the guest kept on the wire's face those were 9 of 13 and 9 of 11. Most of the measurements are loose, and a bare face can be far more reactive than a real one.", "doubts": ["Some of these results are doubtful; see the notes after them."], "with_the_guest_on_the_face_of_the_wire": {"form": "added, 1.0 Å beyond the outermost plane of the face of Cu", "r²SCAN": {"guest_to_neighbours_A": {"Cu": [1.73, 1.73, 1.73]}, "largest_move_of_the_host_A": 0.05, "guest_Bader_charge_e": -0.3, "change_in_work_function_eV": -0.02, "segregation_energy_eV": -0.75}, "change_in_work_of_separation_eV_per_guest": {"r²SCAN": -0.25, "PBEsol": -0.23, "RPBE": -0.13}, "at_this_coverage": {"r²SCAN": {"J_m2": -0.06, "percent_of_the_clean_work": -1.4}}, "agreement": "The methods agree on the sign. In r²SCAN, PBEsol and RPBE it lowers the work of this parting, which isn't the easiest. They span 0.12 eV, or 48% of the largest."}, "with_the_guest_on_the_face_of_the_other_material": {"form": "added, 1.0 Å beyond the outermost plane of the face of Ta2N", "r²SCAN": {"guest_to_neighbours_A": {"Ta": [2.02, 2.02, 2.02]}, "largest_move_of_the_host_A": 0.06, "guest_Bader_charge_e": -0.69, "change_in_work_function_eV": -0.11, "segregation_energy_eV": -1.64}, "change_in_work_of_separation_eV_per_guest": {"r²SCAN": -1.13, "PBEsol": -1.09, "RPBE": -0.98}, "at_this_coverage": {"r²SCAN": {"J_m2": -0.25, "percent_of_the_clean_work": -6.4}}, "agreement": "The methods agree on the sign. In r²SCAN, PBEsol and RPBE it lowers the work of separation of the interface. They span 0.15 eV, or 13% of the largest."}, "notes_on_the_results": {"doubts": ["The clean Cu parts more easily within itself, so this isn't where the joint would break, and its own atoms may also gain by staying on the other face."]}}, "structure": {"about": "The lowest form at the interface, relaxed in r²SCAN, in Å, from the guest outwards. The interface is normal to z.", "cell": [[8.849, 2.19, 0.0], [-6.321, 6.569, 0.0], [0.0, 0.0, 24.458]], "atoms": "H 0.00 0.00 0.00; Cu 0.24 0.83 -1.64; Ta -0.48 1.72 0.75; Ta 1.73 -0.51 0.77; Ta -1.33 -1.30 0.67; Cu 1.14 -1.52 -1.52; Cu -1.29 -1.16 -1.83; N 1.22 1.18 2.06; N -1.70 0.43 2.04; N 0.38 -1.72 2.04; Cu -2.22 1.10 -1.49; Cu 2.65 0.97 -1.43; Ta -0.02 -0.03 3.34; Ta 2.51 2.40 0.80; Ta 0.85 -3.42 0.76; Cu 1.20 3.08 -1.43; Ta -3.42 0.95 0.77; Cu 0.02 -0.49 -3.72; Cu -1.19 3.30 -1.40; Cu -0.37 -3.45 -1.50; N -0.86 3.38 2.09; Cu 3.64 -1.21 -1.40; N 3.36 -1.01 2.10; Cu -3.72 -0.83 -1.48; N -2.54 -2.47 2.05; Cu -1.20 1.75 -3.60; Cu 1.30 1.74 -3.62; Cu 2.47 -0.49 -3.52; Ta 0.83 2.89 3.35; Ta 2.93 0.71 3.35; Ta -2.13 2.15 3.35; Cu -2.56 -0.42 -3.70; Ta 2.08 -2.22 3.35; Ta -2.97 -0.76 3.34; Ta -0.86 -2.95 3.34; Ta 4.60 0.18 0.76; Cu 1.23 -2.75 -3.59; Ta 3.77 -2.71 0.80; Cu -1.32 -2.68 -3.69; Cu -3.76 3.06 -1.40; N -3.81 2.65 2.09; N -4.65 -0.29 2.06; Cu -0.01 3.97 -3.52; Cu -3.78 1.69 -3.52; Cu -5.15 1.12 -1.42; Cu 3.76 1.75 -3.56; Cu 3.77 -2.66 -3.50; Cu 1.26 0.26 -5.68; Cu -1.28 0.27 -5.69; Ta -0.43 1.67 5.70; Ta 1.67 -0.51 5.70; Ta -1.28 -1.25 5.69; Cu -0.01 -1.95 -5.69; Cu 4.97 -0.41 -3.56; Cu -0.01 2.46 -5.65; Ta 5.04 -1.48 3.35; Ta -5.08 1.43 3.34; Cu 6.07 -0.91 -1.46; Cu 2.51 -1.94 -5.61; Cu -2.56 -1.94 -5.68; Cu -2.55 2.45 -5.62; Cu 2.52 2.45 -5.66; Ta 2.51 2.40 5.72; Ta -3.39 0.94 5.70; Ta 0.82 -3.44 5.70; Cu 3.76 0.25 -5.63; Cu -3.83 0.26 -5.67; Ta 6.72 -2.01 0.76; Cu -1.28 -4.14 -5.66; N -1.69 0.46 6.96; N 0.41 -1.74 6.96; N 1.27 1.18 7.00; N -6.76 1.93 2.06; Ta 4.62 0.22 5.70; Ta 3.78 -2.71 5.69; Cu -6.35 1.70 -3.57; N -0.85 3.38 6.96; Cu 5.03 -1.93 -5.61; Cu -0.02 0.98 -7.72; N 3.35 -1.00 6.96; N -2.55 -2.46 6.96; Cu -1.28 -1.22 -7.71; Cu 1.26 -1.22 -7.72; Cu -5.06 2.43 -5.65; Cu 2.52 0.97 -7.72; Cu -2.55 0.99 -7.72; Ta -0.01 -0.04 8.26; N -3.81 2.64 6.96; N -4.66 -0.26 7.00; Cu 1.24 3.16 -7.72; Cu -0.01 -3.40 -7.72; Cu -1.29 3.17 -7.71; Cu 3.78 -1.22 -7.71; Cu -3.81 -1.22 -7.71; Cu 2.52 -3.39 -7.71; Ta -2.95 -0.75 8.26; Ta -2.13 2.17 8.26; Ta -0.87 -2.94 8.26; Ta 2.10 -2.22 8.26; Ta 0.78 2.86 8.31; Ta 2.98 0.67 8.31; Ta 6.73 -1.98 5.70; Cu -5.07 0.98 -7.72; Cu -0.03 -0.51 -9.77; Ta 5.04 -1.50 8.26; Ta -5.07 1.49 8.31; N -6.77 1.90 7.00; Cu 1.24 1.69 -9.75; Cu -1.28 1.70 -9.80; Cu 6.30 -1.22 -7.71; Cu -2.53 -0.49 -9.77; Cu 2.51 -0.51 -9.78; Cu -1.29 -2.67 -9.77; Cu 1.25 -2.68 -9.80; Cu -0.03 3.90 -9.78; Cu -0.13 1.16 10.52; Cu -1.28 -1.25 10.44; Cu 3.79 1.69 -9.75; Cu 1.14 -1.14 10.48; Cu -3.79 1.71 -9.78; Cu -2.58 0.79 10.48; Cu 3.78 -2.68 -9.82; Cu 2.28 1.02 10.69; Cu -1.19 3.32 10.44; Cu 5.04 -0.49 -9.79; Cu 0.23 -3.45 10.52; Cu 3.58 -1.26 10.44; Cu 1.43 3.30 10.69; Cu -3.94 -1.45 10.52; Cu -3.69 2.96 10.44; Cu -6.33 1.71 -9.75; Cu -5.02 0.70 10.69; Cu 1.18 0.21 -11.78; Cu -1.27 0.22 -11.87; Cu -0.03 -1.97 -11.88; Cu 0.01 2.48 -11.83; Cu 2.51 2.42 -11.71; Cu -2.54 -1.95 -11.87; Cu 2.48 -2.00 -11.91; Cu 6.45 -1.20 10.48; Cu -3.76 0.18 -11.78; Cu 3.72 0.22 -11.83; Cu -2.49 2.40 -11.91; Cu -1.26 -4.09 -11.79; Cu 5.03 -1.91 -11.91; Cu -5.03 2.37 -11.83"}, "run_times": ["relaxations with the learned potential PET-MAD, which propose the guest's sites, 4 runs (108 to 145 atoms): 102 to 288 s each on 16 vCPUs (AMD EPYC, Intel Xeon).", "r²SCAN relaxation, 4 runs (108 to 109 atoms): 88 to 108 s each on 8 vCPUs (AMD EPYC).", "r²SCAN single point, with a search for lower electronic states, in the DFT code, 2 runs (108 to 145 atoms): 36 to 105 s each on one H200.", "r²SCAN single point, with a search for lower electronic states, in the DFT code, 9 runs (109 to 146 atoms): 390 to 1,782 s each on 16 vCPUs (AMD EPYC, Intel Xeon).", "PBEsol stresses of the perfect crystal, for its lattice, in the DFT code (1 atoms): 4 s on 16 vCPUs (AMD EPYC).", "PBEsol single point, with a search for lower electronic states, in the DFT code, 3 runs (108 to 145 atoms): 22 to 41 s each on one H200.", "RPBE stresses of the perfect crystal, for its lattice, in the DFT code (1 atoms): 5 s on 16 vCPUs (AMD EPYC).", "RPBE single point, with a search for lower electronic states, in the DFT code, 2 runs (109 to 145 atoms): 28 to 56 s each on one H200.", "RPBE single point, with a search for lower electronic states, in the DFT code, 4 runs (108 to 146 atoms): 30 to 51 s each on one H100.", "r²SCAN relaxation, in which at least one calculation stopped for want of memory, 2 runs: 472 to 2,629 s each on 8 vCPUs (AMD EPYC, Intel Xeon).", "r²SCAN relaxation, 2 runs (145 atoms): 14 to 30 s each on one H200.", "r²SCAN relaxation, 8 runs (145 to 146 atoms): 305 to 611 s each on 16 vCPUs (AMD EPYC, Intel Xeon).", "PBEsol single point, with a search for lower electronic states, in the DFT code, 3 runs (146 atoms): 42 to 44 s each on one H100.", "PBEsol single point, with a search for lower electronic states, in the DFT code (145 atoms): 1,084 s on 16 vCPUs (AMD EPYC).", "RPBE single point, with a search for lower electronic states, in the DFT code (145 atoms): 978 s on 16 vCPUs (AMD EPYC).", "r²SCAN relaxation, 5 runs (145 to 146 atoms): 18 to 30 s each on one H100.", "r²SCAN single point, with a search for lower electronic states, in the DFT code, 3 runs (146 atoms): 84 to 85 s each on one H100."]}